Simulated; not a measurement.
{"formula": "Ba2InMoO6", "space_group": "I4/mmm", "property": "effective masses", "method": {"name": "r²SCAN+U without spin–orbit coupling or phonons, as the bare bands' conductivity masses, averaged over each edge's carriers at 300 K", "program": "The DFT code and BoltzTraP2 26.3.1"}, "notes": ["A carrier's mass is the harmonic mean over directions.", "The distance to the next band is the least at one k-point, among the states within 0.1 eV of the edge.", "The masses are averaged over magnetic domains.", "Spin–orbit coupling on its heavy atoms can change the masses markedly.", "The moments are held in their order, which a real crystal may have lost at 300 K. Another order, even of nearly the same energy, can halve or double a heavy mass.", "These masses can depend strongly on the U, and with the same U two codes differed by a quarter in one of our tests. Real carriers in such a crystal may hop as small polarons, which are left out.", "The remaining notes are on the crystal's structure and ground state.", "The gap in r²SCAN+U may be too narrow, but a U on Mo or W can also open a gap in a crystal that is really a metal.", "r²SCAN+U can choose the wrong magnetic order, or give one to a crystal that really has none.", "A U can give moments to a compound with one d electron that really has none, as it does the metal SrVO₃, and VO₂, whose ions really pair."], "caution": "Some of these results are doubtful; see the notes after them.", "values": {"electron_mass_mₑ": 2.7, "electron_masses_by_direction_mₑ": {"in the ab plane": 3.3, "along c": 2.0}, "electron_density_of_states_mass_mₑ": 3.6, "effective_density_of_conduction_states_at_300_K_per_cm3": 1.7e+20, "distance_to_the_next_conduction_band_of_its_spin_eV": 0.18, "hole_mass_mₑ": 5.3, "hole_masses_by_direction_mₑ": {"in the ab plane": 5.6, "along c": 4.8}, "hole_density_of_states_mass_mₑ": 5.6, "effective_density_of_valence_states_at_300_K_per_cm3": 3.4e+20, "distance_to_the_next_valence_band_of_its_spin_eV": 1.45}, "structure": {"cell": {"a": 5.887, "c": 8.165}, "sites": [["Ba", "4d", 0, 0.5, 0.25], ["In", "2a", 0, 0, 0], ["Mo", "2b", 0, 0, 0.5], ["O", "4e", 0, 0, 0.2667], ["O", "8h", 0.2579, 0.2579, 0]], "relaxed_in": "r²SCAN+U (U = 2.7 eV on Mo)", "starting_structure": "a calculated one from the Alexandria database"}, "ground_state": {"method": "r²SCAN+U", "program": "dft", "energy_above_hull_meV_per_atom": 0, "magnetic_order": "antiferromagnetic"}, "notes_on_the_results": {"notes": ["The magnetic cell is twice as large as the crystal's primitive cell. That folds the bands, so the next band can be the same one, brought from another wavevector."], "on_the_method": {"known_error": "We have no test on magnets or on bands as narrow as its holes', whose masses depend strongly on the functional and the U, and whose real carriers often hop as small polarons."}}, "run_times": {"this_property": ["r²SCAN+U single point with band energies, 5 runs (20 atoms, 192 k-points, spin-polarised): from 53 s (bands at 226 k-points) to 95 s (bands at 320 k-points) on 16 vCPUs, summing to 5.7 min.", "BoltzTraP2, band interpolation and Boltzmann transport (20 atoms, 6 bands, 473 irreducible k-points): 5 s on 4 vCPUs (AMD EPYC).", "Together these used 91 vCPU-minutes."]}}